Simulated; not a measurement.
{"formula": "Rb3Ac(BO3)2", "space_group": "P-3m1", "property": "spin–orbit splittings at the band edges", "method": {"name": "r²SCAN with spin–orbit coupling", "program": "dft", "known_error": "In our tests on 11 semiconductors with no atom heavier than tellurium, r²SCAN's split-off energies were typically 5% under the measured ones (in Carrier and Wei, arXiv:cond-mat/0403409), while its gaps are usually too narrow, and its spin splittings have had only one test against measurement (Sakano et al., arXiv:1205.3005)."}, "notes": ["The bands, and so the gap, were made self-consistent with spin–orbit coupling, with no atom moved.", "The crystal has an inversion, which with time reversal keeps every level twofold, so no band's spins are split.", "The remaining notes are on the crystal's structure and ground state.", "The gap in r²SCAN is typically 20 to 30% too narrow, by our tests."], "values": {"r²SCAN_gap_without_the_coupling_eV": 3.31, "r²SCAN_gap_with_the_coupling_eV": 3.31, "valence_top_at": "Γ", "conduction_bottom_at": "Γ", "valence_spin_splitting_meV": 0, "valence_spin_splitting_coefficient_α_eV_Å": 0, "conduction_spin_splitting_meV": 0, "conduction_spin_splitting_coefficient_α_eV_Å": 0}, "structure": {"cell": {"a": 5.824, "c": 7.253}, "sites": [["Rb", "1a", 0, 0, 0], ["Rb", "2d", "1/3", "2/3", 0.2296], ["Ac", "1b", 0, 0, 0.5], ["B", "2d", "1/3", "2/3", 0.7121], ["O", "6i", 0.1958, 0.8042, 0.7121]], "relaxed_in": "r²SCAN", "starting_structure": "a calculated one from the Alexandria database"}, "ground_state": {"method": "r²SCAN", "program": "dft", "energy_above_hull_meV_per_atom": 0, "magnetic_order": "none"}, "notes_on_the_results": {"notes": ["Without the coupling, neither edge is a threefold level that lies clear of the other bands, so no split-off energy is given."]}, "run_times": {"this_property": ["r²SCAN+SOC single point with band energies (12 atoms, 4×4×4 k-mesh, with a search for the band edges over many further k-points): 73 s on 16 vCPUs (AMD EPYC)."]}}